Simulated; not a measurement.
{"formula": "BaPtZn4", "space_group": "Pmma", "property": "plasma frequency and Fermi velocity", "method": {"name": "r²SCAN", "program": "The DFT code and BoltzTraP2 26.3.1", "known_error": "In our tests on 28 metals, its plasma frequencies missed the measured ones by 13% in the median and were mostly too high, most of all in the magnets Fe and FeSn, at 1.7 and 2.6 times the measured."}, "notes": ["BoltzTraP2 interpolated the bands from 2448 irreducible k-points. The sums over the Fermi surface are at 300 K, without spin–orbit coupling. The plasma frequency is Drude's, unscreened. All electrons are taken to have one mean free path λ, which isn't calculated. Correlations that make electrons heavier are left out."], "values": {"plasma_frequency_eV": 4.28, "rms_fermi_velocity_1e5_m_per_s": 5.53, "resistivity_times_mean_free_path_1e-16_ohm_m2": 16.7, "lowest_plasma_frequency_eV": 2.65, "highest_plasma_frequency_eV": 5.3, "resistivity_times_mean_free_path_along_best_axis_1e-16_ohm_m2": 11.5, "resistivity_times_mean_free_path_along_worst_axis_1e-16_ohm_m2": 31.1}, "structure": {"cell": {"a": 7.901, "b": 4.135, "c": 7.788}, "sites": [["Ba", "2e", 0.25, 0, 0.4068], ["Pt", "2e", 0.25, 0, 0.8132], ["Zn", "2a", 0, 0, 0], ["Zn", "2f", 0.25, 0.5, 0.0595], ["Zn", "4j", 0.0559, 0.5, 0.7712]], "relaxed_in": "r²SCAN", "starting_structure": "a calculated one from the Alexandria database"}, "ground_state": {"method": "r²SCAN", "program": "dft", "energy_above_hull_meV_per_atom": 71, "magnetic_order": "none"}, "notes_on_the_results": {"notes": ["The plasma frequency is 5.30 eV along b, 4.45 along a and 2.65 along c, with a root mean square of 4.28. On their own k-mesh, these sums have 0.49 states per eV and atom at the Fermi level.", "The resistivity times λ is 11.5 × 10⁻¹⁶ Ω m² along b, 16.6 along a and 31.1 along c, with a harmonic mean of 16.7."]}, "run_times": {"this_property": ["r²SCAN single point with band energies, 10 runs (12 atoms, 192 k-points): from 13 s (bands at 63 k-points) to 55 s (bands at 1,224 k-points) on 16 vCPUs (AMD EPYC), summing to 4.7 min.", "BoltzTraP2, band interpolation and Boltzmann transport, 5 runs (12 atoms, 8 bands): from 3 s (63 irreducible k-points) to 35 s (2,448 irreducible k-points) on 4 vCPUs (AMD EPYC), summing to 55 s.", "Together these used 79 vCPU-minutes."]}}